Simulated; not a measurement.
{"formula": "Ca2Y", "space_group": "P-3m1", "property": "optical response and colour of a metal", "method": {"name": "r²SCAN", "program": "dft", "known_error": "In our tests on 21 metals, its reflectance near 633 nm missed the measured one by 4 percentage points in the median, but by 19 to 28 in copper, TiN and AuAl₂, and in an earlier test by 38 in VN."}, "notes": ["The spectrum is that of independent particles, without local fields or spin–orbit coupling. The free electrons' damping isn't calculated, but taken as 0.1 eV. The transitions between bands are smeared by 0.1 eV, and their lifetimes, which would smooth peaks and dips, are left out.", "A reflectance is a flat surface's at normal incidence, and the colour is that of its mirror reflection in daylight. They and ε are means over polarisations. The film is free-standing and has that mean ε, and the sunlight is AM1.5G. The sphere is far smaller than the wavelength, and a value for a range is a mean over photon energy.", "These are the figures of the magnetic order that is given, and can change much with that order. The plasma energy and colour can be far off if the moments are false.", "The lowest plasmon is taken as the first energy at which ε₁ rises through zero with an ε₂ under 2, or under 5 if that zero is sharp. The strongest peak of energy loss can lie far higher.", "The remaining notes are on the crystal's structure and ground state.", "r²SCAN can give a metal moments that are too large, or that the real one lacks, and can choose the wrong order."], "caution": "The crystal's structure or ground state is in some doubt; see the notes after the results.", "values": {"unscreened_plasma_energy_of_free_electrons_eV": 2.19, "polarisation_of_plasmon_and_onset": "none, as they are those of the mean ε", "lowest_plasmon_eV": 4.3, "interband_onset_eV": null, "width_of_clear_window_above_plasmon_eV": 0.0, "reflectance_percent": {"450 nm": 53, "550 nm": 59, "633 nm": 60, "650 nm": 61}, "permittivity_at_633_nm": {"ε1": -6.2, "ε2": 8.2}, "interband_ε2": {"0.5 eV": 62, "0.75 eV": 37, "1 eV": 27, "1.25 eV": 19, "1.5 eV": 16, "2 eV": 8.0, "3 eV": 3.1, "5 eV": 2.4}, "plasmonic_quality_−ε1/ε2_at_633_nm": 0.76, "colour_CIELAB": {"L*": 81, "a*": -2, "b*": 5, "C*": 6}, "sunlight_absorbed_by_an_opaque_piece_percent": 39, "daylight_through_a_10_nm_film_percent": 48, "width_of_hyperbolic_range_eV": 0.0, "absorption_of_a_small_sphere_in_water_um2_per_um3": {"400 to 700 nm": 50, "700 to 1350 nm": 7.6}, "mean_interband_ε2_from_800_to_2500_nm": 29}, "structure": {"cell": {"a": 3.792, "c": 9.474}, "sites": [["Ca", "2d", "1/3", "2/3", 0.3235], ["Y", "1a", 0, 0, 0]], "relaxed_in": "r²SCAN", "starting_structure": "a calculated one from the Alexandria database"}, "ground_state": {"method": "r²SCAN", "program": "dft", "energy_above_hull_meV_per_atom": 93, "magnetic_order": "antiferromagnetic", "kind_of_order_is_decided_in_this_method": false}, "notes_on_the_results": {"notes": ["The free electrons' plasma energy is 2.19 eV (2.2 across c and 2.3 along c). With the transitions between bands, the lowest plasmon lies at 4.30 eV, where the mean ε₁ rises through zero and ε₂, with the free electrons' part, is 1.8. By axis, the lowest plasmons are: 4.29 eV across c and 4.33 eV along c.", "Up to 8 eV, the mean ε₂ of the transitions between bands has local peaks of 4.4 at 3.4 eV, 3.0 at 4.8 eV and 5.7 at 6.2 eV. It is already over 1 at 0.3 eV, the lowest energy that is looked at, so no onset is given. It is over 1 at the plasmon, so no clear window, in which it would stay under 1, opens there.", "At 633 nm, depending on the polarisation, it reflects 58% across c and 63% along c, a contrast of 4 points by the unrounded values.", "Between 0.5 and 5 eV, a small sphere of it in water absorbs with its most prominent peak at 3.72 eV, where its cross-section for each volume is 106 μm² per μm³ and ε is −2.0 + 2.7i for the polarisation that absorbs most. The sphere's plasmon needs ε₁ near −3.5 and a small ε₂.", "From 4.89 eV to 5.03 eV, ε₁ is negative for one polarisation and positive for another, and that is the widest of several such stretches. But to count as hyperbolic it has to be larger in size than ε₂ in both, and no such range is 0.05 eV wide. Within that stretch it comes nearest at 4.97 eV, where ε is −0.09 + 2.5i across c and 0.11 + 2.6i along c.", "The remaining notes are on the crystal's structure and ground state.", "Another structure of this formula, one built by analogy in space group P-3m1 too but with its atoms arranged differently, lies 53 meV per atom below the crystal.", "The magnetic order is undecided, since the lowest states are too close to rank with confidence."]}, "run_times": {"this_property": ["r²SCAN single point with independent-particle optics (6 atoms, 972 k-points, 125 bands, k·p interpolation between the k-points, spin-polarised): 82 s on 16 vCPUs (Intel Xeon)."]}}